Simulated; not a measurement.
{"formula": "Sr6YAl(BO3)6", "space_group": "R-3", "property": "point defect", "of": {"defect": "Be on B's site"}, "method": {"name": "DD-RSH-CAM supercell at one k-point, with the atoms held where r²SCAN left them after a search in PBEsol, and corrected for its size", "program": "VASP 6.6.1, with our DFT code for the band gap and the permittivities, and pydefect 0.10.1 for the correction", "known_error": "Four deep acceptors' levels were 0.4 to 1.2 eV deeper than measured."}, "notes": ["Charges from +1 to −1 were calculated, in a supercell of 128 atoms whose images lie 12.2 Å apart. There, at one mean-value k-point, away from Γ, VASP relaxed nine defect structures with PBEsol, and then, with r²SCAN, the best at each charge that the defect held. A relaxation stops, often at its first step in the second functional, once it is predicted to gain under 4 meV more in the first or 8 meV in the second, and that gain is counted. One that runs out of steps may have up to 50 meV left. The size correction (after Kumagai and Oba) uses a static permittivity of 10.1 to 10.4 by axis.", "This Be has no valence electron left to give once the defect's charge is −1, so at +1 the further holes are on the host's atoms. Only the nearest neighbours are listed, so longer bonds may be left out.", "The remaining notes are on the crystal's structure and ground state.", "The gap in r²SCAN is typically 20 to 30% too narrow, by our tests."], "caution": "Some of these results are doubtful; see the notes after them.", "values": {"host_band_gap_eV": 8.9, "stable_charges": [1, 0, -1], "transition_levels": [{"charges": "+1/0", "above_valence_band_eV": 2.76, "below_conduction_band_eV": 6.14}, {"charges": "0/-1", "above_valence_band_eV": 2.94, "below_conduction_band_eV": 5.96}]}, "structure": {"cell": {"a": 12.164, "c": 9.089}, "sites": [["Sr", "18f", 0.042, 0.4725, 0.3045], ["Y", "3a", 0, 0, 0], ["Al", "3b", 0, 0, 0.5], ["B", "18f", 0.0573, 0.1901, 0.244], ["O", "18f", 0.0088, 0.2633, 0.195], ["O", "18f", 0.0312, 0.8701, 0.151], ["O", "18f", 0.0413, 0.1494, 0.3884]], "relaxed_in": "r²SCAN", "starting_structure": "a calculated one from the Materials Cloud three-dimensional crystals database, as copied in the data set Massive Atomic Diversity"}, "ground_state": {"method": "r²SCAN", "program": "our DFT code", "energy_above_hull_meV_per_atom": 0, "magnetic_order": "none"}, "notes_on_the_results": {"notes": ["VASP then ran DD-RSH-CAM on three of the defect's structures and on the perfect cell, with the atoms held. Those are the states that were stable in r²SCAN or might become so, and the hybrid hasn't tested any other charge. The valence-band top is the perfect cell's highest level, moved by r²SCAN's step from its k-point to the true top, and the gap of 8.9 eV is DD-RSH-CAM's by our DFT code. DD-RSH-CAM's share of exact exchange falls from 100% at short range to 33% at long range, which is the inverse of the crystal's electronic permittivity, and is half way between at 0.3 Å.", "As the Fermi level rises through the gap, the defect's charge goes from +1 to 0, then −1. (+1/0) lies 2.76 eV above the valence-band top and 6.14 eV below the conduction-band bottom. (0/−1) lies 2.94 eV above the valence-band top and 5.96 eV below the conduction-band bottom.", "Counting from the valence-band top, the study from r²SCAN's energies, in HSE06's gap of 6.8 eV, has (+1/0) at 1.11 eV; (0/−1) at 1.40 eV. That puts (+1/0) 5.72 eV and (0/−1) 5.43 eV below HSE06's conduction-band bottom.", "At a charge of −1, it has 3 O at 1.51 to 1.56 Å, where B had 3 O at 1.38 Å. At a charge of 0, with one unpaired electron and 76% of the atoms' spin on one O, it has 3 O at 1.47 to 1.53 Å, where B had 3 O at 1.38 Å. At a charge of +1, it has 4 O at 1.52 to 1.68 Å, where B had 3 O at 1.38 Å, and lies 0.7 Å off the site, and two O have formed a bond of 1.53 Å.", "At a charge of 0, DD-RSH-CAM leaves a force of 1.2 eV/Å, net of any in the perfect cell, on an atom, so that state might gain up to some tenths of an eV by relaxing.", "The charge 0 is stable by only 0.09 eV, which is within this method's error, so it may not be stable at all. In the study in r²SCAN, the last hole at a charge of +1 is bound hardly more deeply, if at all, than one that traps itself in the perfect crystal, which gains 0.98 eV with its self-interaction avoided. So it may belong or pass to the host, and that charge may not be stable. In our tests on nine oxides of Zn, Cd or main-group metals, DD-RSH-CAM's gap was always wider than the measured one, by 0.7 eV on average. So this gap may be too wide, and levels may lie nearer one edge or both than is given."]}, "run_times": {"this_property": ["Our DFT code, r²SCAN DFPT permittivity and Born charges with their ground state (32 atoms, 3×3×3 k-mesh, further k-points of its own for the field's response): 17 s on 16 vCPUs (AMD EPYC).", "Our DFT code, RPA@r²SCAN dielectric matrix at one q-point with its ground state (32 atoms, 1 k-point, 1,619 empty bands, 150 eV screening cutoff): 26 s on 16 vCPUs (Intel Xeon).", "Our DFT code, DD-RSH-CAM single point (32 atoms, 3×3×3 k-mesh): 89 s on 16 vCPUs (Intel Xeon).", "Our DFT code, DD-RSH-CAM's screened stand-in single point with band energies (32 atoms, 3×3×3 k-mesh, bands at 1 k-point): 57 s on 16 vCPUs (AMD EPYC).", "Our DFT code, r²SCAN single point (32 atoms, 3×3×3 k-mesh): 13 s on 4 vCPUs (AMD EPYC).", "Our DFT code, HSE06 single point with band energies (32 atoms, 3×3×3 k-mesh, bands at 1 k-point): 1.7 min on 16 vCPUs (Intel Xeon).", "Our DFT code, r²SCAN single point with band energies (32 atoms, 4×4×4 k-mesh, bands at 4 k-points): 12 s on 16 vCPUs (Intel Xeon).", "Our DFT code, r²SCAN DFPT Γ-point phonons, permittivity and Born charges with their ground state (32 atoms, 3×3×3 k-mesh, further k-points of its own for the field's response): 59 s on 16 vCPUs (AMD EPYC).", "pydefect, finite-size charge corrections, 10 runs: 2 to 3 s each on 4 vCPUs, summing to 21 s.", "Its runs, timed or not, include those on the perfect crystal, and the semilocal search for the defect's structures."]}}